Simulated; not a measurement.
{"material": "amorphous SiO₂/largely crystalline HfO₂ with an oxide layer of 75% Ti and 25% Yb", "family": "dipole layers between amorphous silica and largely crystalline hafnia", "design": {"dopant": "Ti", "codopant": "Yb", "share": 25}, "added_cations_1e14_per_cm2": {"Ti": 5.44, "Yb": 1.81}, "method": "Learned potentials made this structure. NEP89 quenched the two films, and PET-MAD relaxed them, and then, with every mass set to 25 u, melted the middle of the stack at 5000 K, held it at 3200 K for 4.5 ps, cooled it to 1400 K in 9 ps and then to 100 K, and relaxed it. r²SCAN in VASP at 420 eV (PAW, Γ point, dipole correction) then relaxed it for up to 12 steps, towards 0.12 eV/Å. Atoms tagged 0 stayed where the potentials put them, and those tagged 2 moved as one body. A threshold shift is the vacuum step of a blank, which is the same stack with a layer of HfO₂, less this stack's. The learned potential is poor for open 4f shells, so it melted Lu in place of Yb, and only the DFT relaxation tells the two apart. There Yb is trivalent, with its 4f electrons held in the core, so their levels are left out of the gap. Our DFT code has no PAW file of Eu, Gd or Yb with 4f in the core, so VASP calculated these cells. The undoped ones are our DFT code's.", "check_against_measurements": "This method missed its check: for six elements, differences between mean shifts were 0.32 V off, where 0.25 was allowed and predicting no change gives 0.44. That supports a large change's direction, and not its size. The other quantities are unchecked. Measured with Ti alone, in other stacks: about +0.25 V for 1 nm of its oxide (Maeng et al., Applied Physics Letters 96, 082905, 2010). No measured shift was compared for Yb.", "limits": "There is no silicon channel, gate metal or fixed charge, and the layer was put at the interface by hand. The potentials have no explicit long-range electrostatics. PET-MAD's energies favour large dipoles more than r²SCAN's do, so it probably exaggerates differences between layers. The slab's free faces can set its gap. The melt's height is fixed by an assumed volume for each oxide, which the added thickness mostly repeats.", "note": "This is one small glass. Its step scatters from glass to glass by 0.6 to 1.2 V, depending on the layer, so only the mean of many is a prediction. A state's shares are of its weight inside VASP's PAW spheres, and another division would give other shares.", "zero_of_the_shifts": "The blank only adds HfO₂ to HfO₂, which should shift nothing, yet its vacuum step lies 0.26 ± 0.05 V from that of the stack with no layer, for an unknown cause. So the zero of these shifts is unsure by about that much, and those from the blank were mostly more negative than the measured ones. This layer's mean shift is negative from the blank and positive from the stack with no layer, so the calculation doesn't show which way it moves a threshold.", "threshold_shift_of_all_cells_V": {"mean": -0.087, "standard_error": 0.07, "cells": 126, "mean_from_the_stack_with_no_layer": 0.182}, "r2SCAN": {"vacuum_step_hafnia_less_silica_eV": -1.481, "slab_gap_eV": 2.762, "highest_filled_state_shares": {"O": 0.94, "Si": 0.0, "Hf": 0.0, "Yb": 0.05, "Ti": 0.01}, "lowest_empty_state_shares": {"O": 0.06, "Si": 0.0, "Hf": 0.02, "Yb": 0.0, "Ti": 0.91}, "threshold_shift_V": 0.064, "largest_force_left_eV_per_angstrom": 0.081, "dopants": {"Ti": {"effective_coordination_number": 4.41, "oxygen_bond_angstrom": 1.883, "share_of_its_oxygens_on_Si": 0.39, "share_of_its_oxygens_on_Hf": 0.48}, "Yb": {"effective_coordination_number": 5.04, "oxygen_bond_angstrom": 2.182, "share_of_its_oxygens_on_Si": 0.44, "share_of_its_oxygens_on_Hf": 0.33}}, "Si_O_Si_bridges": 42, "oxygens_on_one_Si": 12, "O_O_bonds": 0}, "structure_from_the_learned_potentials": {"cell_angstrom": [10.5, 10.5, 29.0], "elements": "O O O O O O Si O O O O O Si Si O O Si O O Si O O Si Si O O O Si O Si Si O O O O O Si O O O Si O O Si Si Si O Si Si Si Si Si O O Si Si O O O O O Si O O Si O O O O O O O Hf O Hf Hf O Hf Hf Hf O Hf O O O O O O O Hf Hf O Hf Hf O O O O Hf O O O Hf O O O O Hf O O O O O Hf O O O Hf Hf Hf O Hf O O O Hf Hf O O O O O O O O O O Hf Hf O O O Hf O O O Yb Ti Ti O Ti O O Ti O O O O Ti O Yb Ti O O O O O", "tags": "11011101000011110100001111110101011001101010001011111001111110011000000121112121222212212121211121221121211211122111211112222122112212222121112211111111111111111111111", "positions_angstrom": [[9.016, 4.091, 11.192], [4.99, 1.728, 13.212], [5.738, 10.232, 6.339], [5.907, 6.117, 16.236], [3.56, 6.926, 18.26], [4.583, 1.942, 10.433], [6.43, 6.566, 7.567], [1.712, 8.44, 11.853], [1.25, 0.537, 7.452], [0.655, 1.933, 5.331], [3.642, 8.702, 6.777], [6.142, 5.999, 9.089], [7.016, 7.114, 13.35], [5.085, 6.783, 10.089], [10.073, 1.282, 9.107], [6.114, 0.161, 11.408], [0.728, 7.141, 7.968], [2.236, 1.926, 9.462], [9.621, 7.134, 5.421], [8.644, 1.46, 8.306], [10.139, 5.967, 7.725], [3.02, 0.403, 5.659], [4.139, 5.941, 12.99], [8.991, 3.766, 14.797], [6.95, 8.708, 12.841], [8.85, 1.309, 11.47], [9.931, 9.262, 11.007], [2.232, 6.924, 15.021], [0.461, 9.756, 5.226], [5.756, 9.152, 11.784], [0.999, 1.764, 8.488], [4.388, 5.972, 11.343], [2.16, 6.698, 7.316], [0.869, 7.45, 9.553], [6.754, 2.79, 11.626], [4.944, 6.432, 6.852], [1.363, 0.512, 5.835], [7.893, 2.497, 9.308], [1.671, 0.105, 16.212], [7.773, 0.113, 8.08], [3.528, 0.967, 9.674], [8.379, 9.39, 5.909], [10.224, 6.573, 11.702], [7.14, 9.61, 6.966], [4.124, 10.233, 6.716], [3.674, 7.267, 7.488], [7.336, 3.438, 14.582], [10.28, 2.947, 6.316], [0.406, 7.931, 11.034], [9.915, 0.154, 11.926], [2.806, 9.593, 12.185], [8.207, 2.69, 10.902], [9.532, 4.798, 13.645], [0.056, 8.493, 7.372], [9.87, 8.713, 5.92], [5.582, 1.686, 11.683], [2.463, 2.67, 15.147], [4.315, 8.925, 12.456], [5.511, 6.619, 13.56], [9.418, 10.065, 13.4], [8.641, 4.657, 16.18], [9.252, 5.818, 6.369], [8.962, 2.128, 6.854], [5.929, 8.066, 10.62], [9.185, 5.4, 12.175], [9.746, 4.379, 5.725], [3.961, 7.389, 9.083], [6.796, 8.162, 7.63], [7.65, 5.815, 6.774], [4.055, 0.388, 8.21], [0.745, 3.134, 7.632], [3.113, 10.326, 10.74], [5.241, 6.642, 22.244], [8.704, 1.617, 20.098], [3.484, 3.024, 19.619], [8.756, 5.552, 18.262], [5.24, 2.758, 23.717], [6.992, 8.393, 19.7], [3.49, 4.054, 23.347], [8.743, 0.385, 18.427], [1.741, 2.758, 23.719], [6.992, 9.305, 23.345], [10.491, 0.275, 21.959], [6.99, 2.804, 21.763], [3.996, 4.527, 13.787], [5.243, 8.01, 23.715], [5.24, 10.45, 23.769], [3.56, 4.41, 17.858], [3.489, 2.803, 21.762], [1.885, 5.659, 18.29], [3.491, 9.304, 23.345], [8.763, 9.456, 19.886], [6.988, 4.054, 23.347], [0.043, 3.082, 19.623], [5.274, 1.652, 20.034], [7.879, 7.389, 14.686], [3.491, 0.276, 21.955], [1.781, 9.488, 19.746], [8.739, 6.64, 22.245], [10.494, 8.054, 21.758], [10.455, 1.668, 18.166], [9.91, 2.497, 14.922], [10.491, 9.302, 23.346], [5.226, 4.193, 19.867], [3.492, 5.526, 21.958], [0.801, 0.855, 12.253], [6.896, 4.431, 17.992], [1.74, 6.64, 22.243], [3.323, 7.84, 15.693], [1.724, 1.702, 20.076], [5.133, 0.829, 16.104], [8.741, 8.009, 23.716], [8.74, 10.451, 23.774], [6.979, 2.989, 19.647], [2.161, 5.508, 15.914], [1.719, 6.892, 20.105], [10.492, 2.802, 21.765], [5.263, 0.46, 18.263], [0.089, 8.274, 19.647], [5.167, 5.712, 18.516], [3.617, 9.685, 17.916], [5.242, 1.391, 22.244], [3.492, 8.053, 21.76], [1.74, 5.2, 23.77], [5.24, 5.2, 23.772], [3.52, 8.385, 19.63], [1.741, 1.39, 22.246], [8.742, 2.759, 23.72], [5.211, 3.407, 15.928], [5.232, 6.941, 20.167], [8.737, 5.2, 23.773], [6.989, 5.526, 21.957], [1.828, 4.209, 19.779], [6.994, 8.055, 21.759], [1.74, 8.008, 23.714], [6.993, 0.278, 21.957], [1.742, 10.449, 23.772], [1.756, 0.43, 18.216], [10.49, 4.054, 23.349], [3.467, 1.662, 18.162], [6.81, 6.997, 18.266], [8.694, 4.12, 19.772], [8.743, 1.391, 22.248], [10.488, 5.526, 21.959], [0.746, 7.633, 15.118], [7.022, 9.591, 17.976], [1.023, 1.214, 14.398], [3.388, 4.04, 15.49], [7.976, 9.691, 14.431], [7.065, 1.658, 18.101], [7.003, 7.827, 16.431], [2.744, 6.64, 13.481], [7.276, 0.808, 14.457], [5.884, 1.889, 14.807], [6.106, 8.981, 15.514], [2.636, 10.276, 13.648], [7.738, 6.154, 12.287], [5.268, 9.496, 19.822], [6.689, 4.505, 16.091], [8.9, 9.595, 16.005], [3.619, 9.821, 15.542], [10.28, 8.319, 16.508], [10.419, 9.63, 18.018], [0.045, 4.674, 18.154], [0.69, 7.314, 17.88], [8.912, 6.864, 19.913], [8.881, 7.249, 17.006]]}, "structure_after_r2SCAN": {"cell_angstrom": [10.5, 10.5, 29.0], "elements": "O O O O O O Si O O O O O Si Si O O Si O O Si O O Si Si O O O Si O Si Si O O O O O Si O O O Si O O Si Si Si O Si Si Si Si Si O O Si Si O O O O O Si O O Si O O O O O O O Hf O Hf Hf O Hf Hf Hf O Hf O O O O O O O Hf Hf O Hf Hf O O O O Hf O O O Hf O O O O Hf O O O O O Hf O O O Hf Hf Hf O Hf O O O Hf Hf O O O O O O O O O O Hf Hf O O O Hf O O O Yb Ti Ti O Ti O O Ti O O O O Ti O Yb Ti O O O O O", "tags": "11011101000011110100001111110101011001101010001011111001111110011000000121112121222212212121211121221121211211122111211112222122112212222121112211111111111111111111111", "positions_angstrom": [[9.11, 4.094, 11.1], [5.082, 1.703, 13.156], [5.738, 10.232, 6.339], [6.174, 6.112, 16.117], [3.858, 6.904, 18.084], [4.612, 1.968, 10.41], [6.43, 6.566, 7.567], [1.822, 8.428, 11.83], [1.25, 0.537, 7.452], [0.655, 1.933, 5.331], [3.642, 8.702, 6.777], [6.142, 5.999, 9.089], [7.147, 7.123, 13.246], [5.109, 6.795, 10.061], [10.075, 1.282, 9.102], [6.199, 0.184, 11.304], [0.728, 7.141, 7.968], [2.245, 1.922, 9.456], [9.621, 7.134, 5.421], [8.644, 1.46, 8.306], [10.139, 5.967, 7.725], [3.02, 0.403, 5.659], [4.303, 5.898, 12.933], [9.243, 3.758, 14.658], [7.096, 8.707, 12.707], [8.934, 1.334, 11.456], [10.095, 9.331, 10.895], [2.397, 6.881, 14.889], [0.461, 9.756, 5.226], [5.873, 9.172, 11.693], [0.999, 1.764, 8.488], [4.493, 5.928, 11.296], [2.16, 6.698, 7.316], [0.952, 7.455, 9.527], [6.823, 2.81, 11.602], [4.944, 6.432, 6.852], [1.363, 0.512, 5.835], [7.893, 2.496, 9.298], [1.96, 0.1, 16.071], [7.773, 0.113, 8.08], [3.555, 0.988, 9.655], [8.379, 9.39, 5.909], [10.29, 6.623, 11.632], [7.14, 9.61, 6.966], [4.124, 10.233, 6.716], [3.674, 7.267, 7.488], [7.595, 3.428, 14.45], [10.28, 2.947, 6.316], [0.509, 7.966, 10.992], [10.053, 0.201, 11.842], [2.936, 9.567, 12.124], [8.275, 2.701, 10.875], [9.746, 4.802, 13.513], [0.056, 8.493, 7.372], [9.87, 8.713, 5.92], [5.653, 1.699, 11.619], [2.729, 2.666, 15.124], [4.454, 8.936, 12.416], [5.635, 6.67, 13.474], [9.601, 10.005, 13.28], [8.93, 4.643, 16.043], [9.252, 5.818, 6.369], [8.962, 2.128, 6.854], [5.979, 8.085, 10.529], [9.304, 5.406, 12.072], [9.746, 4.379, 5.725], [3.961, 7.389, 9.083], [6.796, 8.162, 7.63], [7.65, 5.815, 6.774], [4.055, 0.388, 8.21], [0.745, 3.134, 7.632], [3.197, 10.307, 10.692], [5.57, 6.639, 22.032], [9.018, 1.61, 19.9], [3.794, 3.015, 19.428], [9.086, 5.533, 18.088], [5.57, 2.755, 23.505], [7.289, 8.401, 19.523], [3.82, 4.051, 23.135], [9.049, 0.376, 18.245], [2.07, 2.756, 23.508], [7.321, 9.302, 23.133], [10.82, 0.272, 21.747], [7.32, 2.801, 21.551], [4.263, 4.513, 13.776], [5.572, 8.007, 23.503], [5.57, 10.447, 23.557], [3.849, 4.399, 17.657], [3.818, 2.8, 21.55], [2.168, 5.662, 18.119], [3.82, 9.302, 23.133], [9.066, 9.446, 19.69], [7.318, 4.051, 23.135], [0.359, 3.07, 19.427], [5.599, 1.648, 19.838], [8.067, 7.414, 14.546], [3.82, 0.273, 21.743], [2.087, 9.466, 19.537], [9.068, 6.637, 22.033], [10.824, 8.052, 21.547], [10.764, 1.645, 17.995], [10.152, 2.486, 14.801], [10.82, 9.299, 23.134], [5.524, 4.177, 19.663], [3.821, 5.524, 21.746], [0.922, 0.929, 12.178], [7.213, 4.45, 17.859], [2.07, 6.637, 22.031], [3.497, 7.82, 15.514], [2.041, 1.694, 19.883], [5.399, 0.827, 15.971], [9.07, 8.006, 23.504], [9.07, 10.448, 23.562], [7.295, 2.98, 19.45], [2.361, 5.502, 15.832], [2.027, 6.893, 19.908], [10.821, 2.799, 21.553], [5.561, 0.45, 18.094], [0.387, 8.267, 19.458], [5.469, 5.709, 18.34], [3.93, 9.666, 17.731], [5.571, 1.388, 22.032], [3.821, 8.05, 21.548], [2.07, 5.197, 23.558], [5.57, 5.197, 23.56], [3.826, 8.375, 19.431], [2.07, 1.387, 22.035], [9.071, 2.757, 23.508], [5.501, 3.396, 15.85], [5.539, 6.939, 19.975], [9.066, 5.197, 23.561], [7.319, 5.523, 21.745], [2.149, 4.192, 19.58], [7.324, 8.052, 21.547], [2.07, 8.006, 23.502], [7.322, 0.275, 21.745], [2.071, 10.447, 23.56], [2.069, 0.418, 18.045], [10.819, 4.051, 23.137], [3.775, 1.643, 17.994], [7.092, 7.006, 18.113], [9.012, 4.098, 19.577], [9.072, 1.389, 22.036], [10.818, 5.524, 21.747], [0.917, 7.59, 14.952], [7.303, 9.585, 17.808], [1.303, 1.256, 14.3], [3.657, 4.044, 15.496], [8.15, 9.677, 14.287], [7.378, 1.646, 17.914], [7.269, 7.872, 16.327], [2.869, 6.537, 13.361], [7.456, 0.8, 14.215], [6.1, 1.902, 14.676], [6.276, 8.972, 15.386], [2.785, 10.281, 13.564], [7.835, 6.104, 12.221], [5.564, 9.49, 19.644], [6.967, 4.503, 15.962], [9.071, 9.581, 15.887], [3.916, 9.776, 15.376], [10.508, 8.329, 16.348], [10.708, 9.621, 17.838], [0.355, 4.647, 17.99], [0.928, 7.278, 17.709], [9.228, 6.855, 19.731], [9.129, 7.234, 16.848]]}, "run_times": ["melt and quench of 2 cells with the learned potential PET-MAD, 64 runs (167 atoms): 2,597 to 5,814 s each on 4 vCPUs (AMD EPYC, Intel Xeon).", "r²SCAN relaxation in VASP, 128 runs (167 atoms): 1,083 to 16,173 s each on 16 vCPUs (AMD EPYC, Intel Xeon).", "HSE06 single point in VASP, 4 runs (167 atoms): 1,856 to 2,210 s each on 16 vCPUs (AMD EPYC, Intel Xeon)."]}